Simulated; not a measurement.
{"formula": "SrMgZn2In", "space_group": "Imm2", "property": "relaxed structure and formation energy", "method": {"name": "r²SCAN", "program": "dft", "known_error": "On alloys and other crystals with few anions or none in our tests, it missed measured formation enthalpies by 0.05 eV per atom and volumes by 1.5% on average. Its competing phases and elements may have used any of our builds. Put on one zero, their energies agreed within 0.13 meV per atom in nine of ten, but about one magnetic run in fifty ended in another state."}, "notes": ["A learned potential took the relaxation's first steps, and DFT finished it. No distortion of lower symmetry was looked for, except any that an order of spins or orbitals brings, so the crystal may be unstable against one.", "The hull is built from a list of measured and predicted phases of these elements, in the same method. Most of those were relaxed by a learned potential and then loosely by DFT, which in a few left the potential's cell as it was.", "The states at the Fermi level are averaged over about 0.1 eV.", "A label such as Zn1 counts that element's sites, in the structure's order.", "Our list of phases has no other structure of this formula, so none was compared."], "structure": {"cell": {"a": 4.141, "b": 4.614, "c": 12.389}, "sites": [["Sr", "2a", 0, 0, 0], ["Mg", "2b", 0, 0.5, 0.2387], ["Zn", "2a", 0, 0, 0.599], ["Zn", "2b", 0, 0.5, 0.7171], ["In", "2a", 0, 0, 0.3771]], "relaxed_in": "r²SCAN", "before_relaxation": {"source": "a calculated one from the Alexandria database", "space_group": "Imm2", "cell": {"a": 4.363, "b": 4.556, "c": 12.292}, "sites": [["Sr", "2a", 0, 0, 0], ["Mg", "2b", 0, 0.5, 0.2363], ["Zn", "2a", 0, 0, 0.6048], ["Zn", "2b", 0, 0.5, 0.7259], ["In", "2a", 0, 0, 0.3799]]}}, "values": {"formation_energy_eV_per_atom": -0.269, "energy_above_hull_meV_per_atom": 69, "cohesive_energy_eV_per_atom": 2.04, "band_gap_eV": 0.0, "states_at_fermi_level_per_eV_per_atom": 0.47, "unenhanced_sommerfeld_coefficient_mJ_per_K2_per_mol_of_atoms": 1.11, "density_g_per_cm3": 5.02, "volume_Å3_per_atom": 23.67, "magnetic_order": "none", "dimensions_of_bonding": 3, "is_polar": true, "nearest_neighbours_Å": {"Mg–Zn": 2.7, "Zn–Zn": 2.73, "Zn–In": 2.75, "Sr–Zn": 3.33}, "neighbours": {"Sr": "6 Zn (4 at 3.33 and 2 at 3.39 Å), 4 In at 3.45 Å and 4 Mg (2 at 3.75 and 2 at 3.84 Å)", "Mg": "6 Zn (2 at 2.70 and 4 at 3.11 Å), 2 In at 2.87 Å and 4 Sr (2 at 3.75 and 2 at 3.84 Å)", "Zn1": "2 Mg at 2.70 Å, 2 Zn at 2.73 Å, 1 In at 2.75 Å and 4 Sr at 3.33 Å", "Zn2": "2 Zn at 2.73 Å, 2 In at 2.87 Å, 4 Mg at 3.11 Å and 2 Sr at 3.39 Å", "In": "3 Zn (1 at 2.75 and 2 at 2.87 Å), 2 Mg at 2.87 Å and 4 Sr at 3.45 Å"}, "lowest_mixture_of_other_formulas": [{"formula": "SrMgIn", "space_group": "P4/nmm", "share_of_atoms": 0.333, "formation_energy_eV_per_atom": -0.428, "structure_is_by_analogy": true}, {"formula": "MgZn2", "space_group": "P6_3/mmc", "share_of_atoms": 0.267, "formation_energy_eV_per_atom": -0.165, "structure_is_from": "the Materials Project"}, {"formula": "SrZn5", "space_group": "Pnma", "share_of_atoms": 0.267, "formation_energy_eV_per_atom": -0.26, "structure_is_from": "the Materials Project"}, {"formula": "SrIn2", "space_group": "P6_3/mmc", "share_of_atoms": 0.133, "formation_energy_eV_per_atom": -0.621, "structure_is_from": "the Materials Project"}], "energy_above_that_mixture_meV_per_atom": 69}, "notes_on_the_results": {"notes": ["The formation energy is relative to fcc Sr (ferromagnetic in r²SCAN, unlike the real metal; the moments lower that metal by about 8 meV per Sr atom), hcp Mg, hcp Zn and tetragonal In.", "No lower state came from starting with parallel spins."]}, "run_times": {"relaxation_and_ground_state": ["The learned potential PET-MAD, first guess at the structure, which DFT may not use (5 atoms): 13 s on 4 vCPUs (AMD EPYC).", "r²SCAN single point, 5 runs (5 atoms): from 7 s (256 k-points, light settings) to 22 s (768 k-points) on 4 vCPUs (AMD EPYC), summing to 68 s.", "r²SCAN relaxation (5 atoms, 320 k-points, 9 steps): 29 s on 4 vCPUs (AMD EPYC).", "r²SCAN relaxation (5 atoms, 768 k-points, 10 steps): 18 s on 16 vCPUs (AMD EPYC).", "r²SCAN single point with band energies (5 atoms, 392 k-points, bands at 306 k-points): 27 s on 4 vCPUs (AMD EPYC).", "Together these used 14 vCPU-minutes."]}}